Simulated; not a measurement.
{"formula": "C4H6CdClN2O4P", "space_group": "P-1", "property": "lattice thermal conductivity", "of": {"temperature_K": 300}, "method": {"name": "the phonons' Boltzmann equation with three-phonon, four-phonon and isotope scattering, and wave-like tunnelling between branches, on forces from r²SCAN+rVV10", "program": "The DFT code, phono3py 4.13 and FourPhonon 1.3, with our own scripts for the force constants", "known_error": "Our test against measurement left out runs that failed such a check."}, "notes": ["Wavevectors q are in the reciprocal axes of the conventional cell.", "The remaining notes are on the crystal's structure and ground state.", "The gap in r²SCAN+rVV10 is typically 20 to 30% too narrow, by our tests."], "caution": "Some of these results are doubtful; see the notes after them.", "structure": {"cell": {"a": 5.633, "b": 6.894, "c": 11.432, "alpha": 78.14, "beta": 76.51, "gamma": 72.62}, "sites": [["Cd", "2i", 0.0014, 0.4657, 0.1793], ["C", "2i", 0.3172, 0.0641, 0.74], ["C", "2i", 0.3094, 0.9882, 0.1395], ["C", "2i", 0.4823, 0.1131, 0.2611], ["C", "2i", 0.4923, 0.1885, 0.8599], ["P", "2i", 0.4611, 0.3178, 0.3444], ["O", "2i", 0.0825, 0.7863, 0.4516], ["O", "2i", 0.2759, 0.6617, 0.6649], ["O", "2i", 0.2666, 0.5023, 0.2945], ["O", "2i", 0.3668, 0.2422, 0.4807], ["N", "2i", 0.3049, 0.2139, 0.8004], ["N", "2i", 0.2977, 0.1383, 0.1993], ["H", "2i", 0.1675, 0.7499, 0.5218], ["H", "2i", 0.1675, 0.6799, 0.3992], ["H", "2i", 0.1606, 0.0109, 0.0888], ["H", "2i", 0.164, 0.0817, 0.6932], ["H", "2i", 0.1815, 0.2329, 0.5036], ["H", "2i", 0.483, 0.3096, 0.9093], ["Cl", "2i", 0.1919, 0.6619, 0.9723]], "relaxed_in": "r²SCAN+rVV10", "starting_structure": "a measured one from the Crystallography Open Database"}, "values": {"conductivity_W_per_m_K": null}, "ground_state": {"method": "r²SCAN+rVV10", "program": "dft", "energy_above_hull_meV_per_atom": 207, "magnetic_order": "none"}, "notes_on_the_results": {"notes": ["The conductivity isn't settled, since much of the heat would pass by tunnelling between modes, which this method overestimates in a crystal of weakly bound layers, chains or molecules.", "The solution itself came to 1.39 W/(m K), as a mean over directions. That and the figures below may be far off, and count as no values. The force constants were fitted to the forces in 142 randomly displaced supercells, with Born charges found by perturbation theory with r²SCAN.", "By direction, the solution came to 1.80 W/(m K) along a, 1.30 along b and 1.14 along c, and its principal values are 0.73, 1.40 and 2.05. The lowest lies 29° from the normal to a and b. The lowest isn't settled, since much of it is tunnelling between modes, which this method overestimates across weakly bound layers or chains.", "The heat capacity is 1.85 MJ/(m³ K). In displacements as large as classical thermal motion's, the cubic forces are 14% of the harmonic ones. The strongest bonds set that figure, which says little of a loosely held atom. Over all the modes, most of which carry little heat, the phonons' widths are on average 5.0% of their frequencies, and would be 2.4% without four-phonon scattering. Four-phonon collisions make 28% of the scattering of those that carry the heat.", "Half of the heat is carried by phonons below 43 cm⁻¹, and nine tenths below 115, in a spectrum that reaches 3490 and whose widest gap runs from 1651 to 2439. Half is carried by free paths of over 9.6 nm, in modes that hold 1.2% of the heat capacity. Half is carried by phonons that are faster than 2.0 km/s, and half by those that live longer than 4.3 ps. These medians follow whichever modes still carry the heat, so more scattering can raise them.", "By frequency, in steps of 20 cm⁻¹ from zero, the shares of the heat are 14, 29, 28, 14, 4, 2, 2, 2 and 2%, with 4% above 180. By branch, counted from the lowest at each wavevector, the first 6 carry 22, 22, 21, 8, 10 and 3%, and the other 108 together 15%.", "These are the 8 modes with the largest shares of the heat on this mesh of 147 wavevectors, each with its number of equivalent wavevectors, its frequency, speed and lifetime, and their joint share: branch 3 at q = (0, 1/7, 0), ×2, 36 cm⁻¹, 5.3 km/s, 6.4 ps, 3.9%; branch 3 at q = (1/7, 0, 0), ×2, 43 cm⁻¹, 4.9 km/s, 5.8 ps, 3.9%; branch 3 at q = (1/7, 1/7, 0), ×2, 36 cm⁻¹, 3.5 km/s, 11 ps, 3.6%; branch 2 at q = (0, 1/7, 0), ×2, 20 cm⁻¹, 2.6 km/s, 23 ps, 3.4%; branch 2 at q = (0, 0, 1/3), ×2, 21 cm⁻¹, 2.6 km/s, 11 ps, 2.8%; branch 1 at q = (0, 1/7, 0), ×2, 12 cm⁻¹, 2.2 km/s, 27 ps, 2.8%; branch 1 at q = (1/7, 0, 0), ×2, 16 cm⁻¹, 2.4 km/s, 14 ps, 2.4%; branch 1 at q = (1/7, 1/7, 1/3), ×2, 20 cm⁻¹, 1.7 km/s, 18 ps, 1.6%. The modes nearest Γ also stand for the longer waves that the mesh misses, so their shares, and those of the lowest frequencies, depend on the mesh. The four-phonon rates are sampled at random, so the lifetime and share of a mode that is scattered mostly that way can be far off.", "It would be 31% higher without four-phonon scattering, the same with one isotope of each element, and the same by relaxation times. Tunnelling between modes gives 37% of it, or 0.52 W/(m K), which is left out of the shares of the heat above. Our own correction for the longest sound waves, which phono3py's mesh samples poorly, gives 10% of the conductivity. In grains of 100 nm, whose walls scatter every phonon, it is 1.27 W/(m K), or 91% as much. That includes 0.52 W/(m K) of tunnelling, which was calculated again with the walls' scattering added to the modes' widths. Of the heat in those grains, tunnelling aside, half is carried below 47 cm⁻¹ and nine tenths below 129, and the lowest three branches carry 61%. Tunnelling isn't calculated again for the mean values without four-phonon scattering and with one isotope of each element, but is held at 0.52 W/(m K).", "By the fitted force constants, the lowest optical mode at Γ is 43 cm⁻¹, moving the atoms mostly along a, with 42% of its kinetic energy on Cd, 29% on O and 11% on P; and the lowest mode of the waves that double the cell, at q = (0, 0, 1/2), is 18 cm⁻¹, with 36% of its kinetic energy on Cd, 20% on O, 14% on C and 11% on Cl. Under 40 cm⁻¹ the fit can be off by tens of cm⁻¹, and can hide a weak instability. A mode can be low because its atoms are heavy, so these shares needn't show which atom is held most loosely.", "At 300 K its phonons are strongly damped. Heat then also shifts their frequencies, which is left out, and can change the value by a third or more. The widths and the four-phonon share may be too high, and the conductivity too low, since the crystal has stiff bonds, with phonons up to 3490 cm⁻¹, and where such bonds swing, as in a molecular ion, this method can overstate four-phonon scattering. Hydrogen's zero-point motion is large, and its effect on the force constants is left out. In our test, r²SCAN gave LiH 1.5 times its measured conductivity, and NaH 3 times a pressed pellet's.", "In its harmonic spectrum, by frozen waves, a mode at Γ or on the zone's boundary is too soft, beside the calculation's noise, to be sure of its frequency or that it's real."]}, "run_times": {"this_property": ["Drawing of randomly displaced supercells: 10 s on 4 vCPUs (Intel Xeon).", "r²SCAN+rVV10 single point, 146 runs: from 9 s (114 atoms, 2 k-points) to 62 s (190 atoms, 4 k-points) on 16 vCPUs, summing to 56 min.", "r²SCAN DFPT permittivity and Born charges with their ground state (38 atoms, 24 k-points, further k-points of its own for the field's response): 42 s on 16 vCPUs (Intel Xeon).", "phono3py and FourPhonon, phonon Boltzmann transport with three-phonon scattering and randomly sampled four-phonon processes, after a fit of force constants to given forces (38 atoms, 147 three-phonon q-points): 40 min on 32 vCPUs (AMD EPYC).", "Together these used 37 vCPU-hours."]}}